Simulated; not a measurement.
{"material": "amorphous Be₀.₈Ti₀.₂O₁.₂ on monolayer MoS₂", "family": "amorphous insulators on monolayer channels", "design": {"channel": "MoS2", "host": "Be", "guest": "Ti", "share": 0.2, "nitrogen": 0}, "what": "band alignment of amorphous Be₀.₈Ti₀.₂O₁.₂ and monolayer MoS₂, as the mean of 16 stacks", "method": "A stack is periodic, with one perfect trigonal prismatic sheet of 12 formula units between the two faces of a film of the insulator. The film was melted and quenched alone by the learned potential PET-MAD, with every mass set to 25 u, and four hydrogens on each face, which extra anions balance (two H₂O in an oxide). Restraints kept it within 21 Å, the anions apart, and each hydrogen on an anion near its face. That potential, with D3's dispersion, laid the sheet on the film and set the stack's height. Then r²SCAN+rVV10 relaxed its atoms for up to about eight steps at Γ, and r²SCAN at one other k-point lined up the sheet and the film's middle by the potentials at their atoms. The insulator's edges are medians over 6 cells of the glass alone, which PET-MAD quenched and r²SCAN relaxed. They are from PBE0 with 1/ε∞ of exact exchange, in one snapshot of PET-MAD's zero-point and 300 K vibrations. The sheet is cut from the 2H crystal, as r²SCAN+rVV10 relaxes that. Its edges are the free sheet's in HSE06, each moved as spin–orbit coupling moves r²SCAN's. The code is our DFT code, but for the crystal, the spin–orbit shifts and the glass's ε∞, which are VASP's. The optical permittivity is from r²SCAN in VASP.", "check_against_measurements": {"summary": "This method failed its check, against 20 barriers for holes by photoemission on MoS₂ and WS₂ of one or more layers. A change of insulator was 1.31 eV off (root mean square), where 0.5 was allowed and predicting no change gives 1.28. The values were 1.0 eV off, and the worst, one each of TiO₂ and ZnO, 2.5 eV. Three changes of channel on silica were 0.95 eV off, against 0.57. Six conduction edges by internal photoemission were from 0.4 eV too low to 1.4 eV too high. These figures are from before hydrogen was tethered to the anions in the melt. The channel's gap, which the barrier for electrons subtracts, is unchecked, as are the density, the permittivity and the bonds.", "properties": {}}, "caveats": ["The barriers rest on the dipoles of the film's faces, which the potential and the assumed amount of hydrogen set, and the standard errors leave that out. The potential feels no long-range field, and nothing keeps a film unpolarised. So a stack's barriers are for the film's middle, between faces whose own can differ by 2 eV. An insulator that is grown on a sheet may meet it quite differently, and its screening of the sheet's gap isn't included.", "A stack has a gap if r²SCAN gives it over 0.3 eV at its one k-point. The others are averaged in, and the mean is unsound if they are the majority.", "By our own rule, a cell is partly crystallised if its cations' strongest Bragg peak is over half a perfect crystal's. Glassy ones have 0.15 to 0.4 of it, and some lie between.", "The hybrid's gaps of these glasses can miss those of real films by about 2 eV either way. Silica's is 9.9 eV against a measured 8.9 (Afanas'ev and Stesmans, 2000).", "The quick quench leaves defects in some films, such as molecules of water, or silicon with under four anions."], "percent_of_stacks_with_a_gap": 100.0, "channel_gap_ev": 2.088, "values": {"electron_barrier_ev": 1.985, "hole_barrier_ev": 2.051, "insulator_gap_ev": 6.124, "density_g_cm3": 2.652, "optical_permittivity": 3.164}, "standard_errors_of_sampling": {"electron_barrier_ev": 0.123, "hole_barrier_ev": 0.131, "insulator_gap_ev": 0.129, "density_g_cm3": 0.029, "optical_permittivity": 0.024}, "standard_deviation_between_stacks_ev": 0.401, "with_the_glass_edges_from": {"r2scan": {"electron_barrier_ev": 0.959, "hole_barrier_ev": 0.621}, "hse06": {"electron_barrier_ev": 1.477, "hole_barrier_ev": 1.412}, "dielectric_dependent_pbe0_at_rest": {"electron_barrier_ev": 2.102, "hole_barrier_ev": 2.24}}, "partly_crystallised_but_counted_with_the_rest": {"stacks": "0 of 16", "cells_of_the_glass": "0 of 6"}, "estimate_for_four_sheets": {"how": "No such stack was calculated. Four free sheets' edges are placed by the potentials at their outermost sheet's atoms, in the monolayer's line-up. They are from a 6×6 k-mesh, which can widen the gap by about 0.1 eV.", "electron_barrier_ev": 1.993, "hole_barrier_ev": 2.591, "channel_gap_ev": 1.541}, "definitions": "The barrier for holes is the channel's valence edge less the insulator's, and that for electrons is the insulator's conduction edge less the channel's. By our own rule, the glass's valence edge passes over one filled level for every 20 anions, which in oxides usually puts it 0.2 to 0.7 eV under the highest, and with nitrogen can put it further. Its conduction edge passes over up to as many empty levels that are spread over fewer than ten atoms.", "run_times": ["r²SCAN and HSE06 on the channel in our DFT code, 2 runs (3 to 12 atoms): 8 to 30 s each on 16 vCPUs (AMD EPYC, Intel Xeon).", "melt, quench and vibrations of the glass with PET-MAD, 6 runs (132 atoms): 2,782 to 10,249 s each on 4 vCPUs (AMD EPYC).", "r²SCAN relaxation of the glass in our DFT code, 6 runs (132 atoms): 163 to 365 s each on 16 vCPUs (AMD EPYC, Intel Xeon).", "levels of the glass in our DFT code, once with HSE06 and twice with dielectric-dependent PBE0, 6 runs (132 atoms): 193 to 381 s each on 16 vCPUs (AMD EPYC).", "melt and quench of the film with PET-MAD, 16 runs (166 atoms): 1,348 to 3,224 s each on 4 vCPUs (AMD EPYC, Intel Xeon).", "relaxation of the sheet on the film with PET-MAD and D3, 16 runs (202 atoms): 436 to 1,002 s each on 4 vCPUs (AMD EPYC, Intel Xeon).", "r²SCAN+rVV10 relaxation of the stack in our DFT code, 16 runs (202 atoms): 57 to 118 s each on 16 vCPUs (AMD EPYC, Intel Xeon)."]}